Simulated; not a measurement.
{"formula": "LaAgBiO", "space_group": "P4/nmm", "property": "relaxed structure and formation energy", "method": {"name": "r²SCAN", "program": "our DFT code", "known_error": "On compounds other than oxides and halides in our tests, it missed measured formation enthalpies by 0.06 eV per atom and volumes by 1.6% on average. Its competing phases and elements may have used any of our builds. Put on one zero, their energies agreed within 0.13 meV per atom in nine of ten, but about one magnetic run in fifty ended in another state."}, "notes": ["A learned potential took the relaxation's first steps, and DFT finished it. No distortion of lower symmetry was looked for, except any that an order of spins or orbitals brings, so the crystal may be unstable against one.", "The values with spin–orbit coupling rest on a further run, with no atom moved. All the others leave it out. In our tests on six compounds, our DFT code and VASP differed by 0.01 eV per atom on average in the coupling's effect on the formation energy.", "The hull is built from a list of measured and predicted phases of these elements, in the same method. Most of those were relaxed by a learned potential and then loosely by DFT, which in a few left the potential's cell as it was.", "In our tests the cohesive energies of 22 transition metals missed by 0.4 eV per atom on average, and a compound carries its elements' errors in proportion.", "Without spin–orbit coupling, which lowers free atoms of Tl, Pb, Bi and Po, the cohesive energy is too high.", "The states at the Fermi level are averaged over about 0.1 eV.", "The formation energy is relative to double hcp La, fcc Ag, rhombohedral Bi and O₂ molecules.", "Our list of phases has no other structure of this formula, so none was compared."], "structure": {"origin_choice": 2, "cell": {"a": 4.136, "c": 10.993}, "sites": [["La", "2c", 0.25, 0.25, 0.3914], ["Ag", "2a", 0.75, 0.25, 0], ["Bi", "2c", 0.25, 0.25, 0.8093], ["O", "2b", 0.75, 0.25, 0.5]], "relaxed_in": "r²SCAN", "before_relaxation": {"source": "a calculated one from the Alexandria database", "space_group": "P4/nmm", "origin_choice": 2, "cell": {"a": 4.162, "c": 11.048}, "sites": [["La", "2c", 0.25, 0.25, 0.3926], ["Ag", "2a", 0.75, 0.25, 0], ["Bi", "2c", 0.25, 0.25, 0.8074], ["O", "2b", 0.75, 0.25, 0.5]]}}, "values": {"formation_energy_eV_per_atom": -1.754, "energy_above_hull_meV_per_atom": 77, "cohesive_energy_eV_per_atom": 4.73, "band_gap_eV": 0.0, "states_at_fermi_level_per_eV_per_atom": 0.24, "unenhanced_sommerfeld_coefficient_mJ_per_K2_per_mol_of_atoms": 0.57, "density_g_per_cm3": 8.33, "volume_Å3_per_atom": 23.5, "magnetic_order": "none", "formation_energy_with_spin_orbit_eV_per_atom": -1.766, "band_gap_with_spin_orbit_eV": 0.0, "states_at_fermi_level_with_spin_orbit_per_eV_per_atom": 0.27, "dimensions_of_bonding": 3, "is_polar": false, "nearest_neighbours_Å": {"La–O": 2.39, "Ag–Ag": 2.92, "Ag–Bi": 2.94}, "neighbours": {"La": "4 O at 2.39 Å, 4 Bi at 3.66 Å and 4 La at 3.78 Å", "Ag": "4 Ag at 2.92 Å and 4 Bi at 2.94 Å", "Bi": "4 Ag at 2.94 Å and 4 La at 3.66 Å", "O": "4 La at 2.39 Å [OLa₄ tetrahedron, angles 104 to 120°]"}, "lowest_mixture_of_other_formulas": [{"formula": "La2BiO2", "space_group": "I4/mmm", "share_of_atoms": 0.625, "formation_energy_eV_per_atom": -2.928, "structure_is_from": "the Materials Project"}, {"formula": "Ag", "share_of_atoms": 0.25}, {"formula": "Bi", "share_of_atoms": 0.125}], "energy_above_that_mixture_meV_per_atom": 77}, "notes_on_the_results": {"notes": ["Through its 4 O, La shares edges with 4 La, and corners with 4 La (La–O–La 120°). That count leaves out Ag and Bi.", "No lower state came from starting with parallel spins."]}, "run_times": {"relaxation_and_ground_state": ["The learned potential PET-MAD, first guess at the structure, which DFT may not use (8 atoms): 11 s on 4 vCPUs (AMD EPYC).", "Our DFT code, r²SCAN single point, 5 runs (8 atoms): from 9 s (196 k-points, light settings) to 18 s (432 k-points) on 4 vCPUs (Intel Xeon), summing to 71 s.", "Our DFT code, r²SCAN relaxation (8 atoms, 196 k-points, 5 steps): 19 s on 4 vCPUs (Intel Xeon).", "Our DFT code, r²SCAN single point with band energies (8 atoms, 256 k-points, bands at 115 k-points): 19 s on 4 vCPUs (Intel Xeon).", "Our DFT code, r²SCAN single point with density of states (8 atoms, 147 k-points, 1,176-point k-mesh for the density of states): 17 s on 4 vCPUs (Intel Xeon).", "Our DFT code, r²SCAN+SOC single point with density of states (8 atoms, 147 k-points, 1,176-point k-mesh for the density of states): 14 s on 16 vCPUs (AMD EPYC).", "Together these used 13 vCPU-minutes."]}}